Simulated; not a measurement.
{"formula": "Bi2MnS4", "space_group": "C2/m", "property": "vacancy", "of": {"defect": "Mn vacancy", "site": ["Mn", "2a", 0, 0, 0], "charge": 0}, "method": {"name": "r²SCAN supercell, relaxed in a fixed cell", "program": "dft", "known_error": "In 25 pure metals the vacancy's energy was 0.3 eV from the measured one on average and up to 1.1 eV off, and five vacancies other than O's in compounds with a gap were 0.2 to 1.1 eV too low; no alloy or metallic compound was checked, and of magnetic compounds only two oxides, whose O vacancies were 0.3 and 0.9 eV too high."}, "notes": ["It is in an antiferromagnetic supercell of 84 atoms that repeats every 11.7 Å.", "In the compound the chemical potential of Mn is at most its element's, and wherever it is lower, the vacancy costs less by as much.", "This functional tends to spread holes that may really be localised, with a distortion and a deep level, and no starting structure was made to localise a single one.", "Only the neutral defect was calculated, though in a crystal with a gap a charged one may cost less.", "An element's sites are numbered in the order in which the structure lists them.", "The values leave out spin–orbit coupling.", "The remaining notes are on the crystal's structure and ground state.", "Without spin–orbit coupling, the gap in r²SCAN of a compound of Pb, Bi or Po can be far wider than the real one, as it is in PbTe and Bi₂Te₃.", "With spin–orbit coupling a gap in r²SCAN is usually too narrow, so it needn't be nearer the real one than the gap without.", "r²SCAN can choose the wrong magnetic order, or give one to a crystal that really has none."], "caution": "The crystal's structure or ground state is in some doubt; see the notes after the results.", "structure": {"cell": {"a": 12.699, "b": 3.924, "c": 14.888, "beta": 115.04}, "sites": [["Bi", "4i", 0.2189, 0, 0.3694], ["Bi", "4i", 0.3507, 0, 0.1378], ["Mn", "2a", 0, 0, 0], ["Mn", "2c", 0, 0, 0.5], ["S", "4i", 0.0096, 0, 0.1699], ["S", "4i", 0.165, 0, 0.6754], ["S", "4i", 0.3436, 0, 0.9595], ["S", "4i", 0.3954, 0, 0.5493]], "relaxed_in": "r²SCAN", "starting_structure": "a calculated one from the Open Quantum Materials Database"}, "values": {"formation_energy_with_its_atom_put_in_its_element_eV": 2.82, "the_same_with_no_atom_moved_eV": 3.34, "element_as": "antiferromagnetic δ-Mn (space group Im-3m, lower in r²SCAN than its usual form)", "change_of_net_moment_muB": 5.2}, "ground_state": {"method": "r²SCAN", "program": "dft", "energy_above_hull_meV_per_atom": 4, "magnetic_order": "antiferromagnetic"}, "notes_on_the_results": {"notes": ["Of the sites that DFT relaxed, the cheapest is Mn1. In the unrelaxed cell, electrons or holes crowd the bands, for which our own rough estimate has taken 0.40 eV off. Without such corrections, relaxing gains 0.83 eV.", "Relaxing moves the nearest atoms: 6 S by between 0.05 Å inwards and 0.20 Å outwards.", "The crystal's gap in r²SCAN is 1.31 eV, and the vacancy leaves 2.0 holes in the valence band or near it. Electrons or holes crowd the band of so small a cell, and an estimate of that, 0.08 eV, has been taken off the energy.", "A learned potential (PET-OMat) gave DFT its first guesses, and found no other low minimum by pushing the atoms around this vacancy. 14 further starting structures for DFT had a new bond between two of the vacancy's anions, or one anion moved into the empty site. Those gave no clearly lower form. Also relaxed: Mn1 from a starting structure with bonded anions, 0.01 eV higher (its largest move is S's 0.29 Å); Mn2 from its first guess, 0.17 eV higher (its largest move is S's 0.23 Å); Mn1 from a starting structure with bonded anions, 0.83 eV higher (its largest move is S's 0.80 Å and its shortest new contact is S–S at 2.10 Å); Mn2 from a starting structure with bonded anions, 0.96 eV higher; Mn2 from a starting structure with bonded anions, 1.00 eV higher; Mn2 from a starting structure with bonded anions, 1.07 eV higher; Mn1 from a starting structure with an anion in the empty site, 1.07 eV higher; Mn1 from a starting structure with bonded anions, 1.10 eV higher.", "The remaining notes are on the crystal's structure and ground state.", "In its magnetic order, a distortion shifts atoms by up to 0.01 Å, which is averaged out in the structure that is given.", "The ground state's band edges weren't searched for again with spin–orbit coupling, so its gap with that may be too wide."]}, "run_times": {"this_property": ["The learned potential PET-OMat, relaxations of a supercell with a vacancy (83 atoms, 2 defect positions): 53 s on 16 vCPUs (AMD EPYC).", "r²SCAN relaxation in a fixed cell, 17 runs (4 k-points, spin-polarised): from 49 s (84 atoms, 6 steps) to 5.2 min (83 atoms, 21 steps) on 16 vCPUs, summing to 46 min.", "r²SCAN single point, 12 runs (spin-polarised): from 10 s (28 atoms, 12 k-points) to 96 s (83 atoms, 8 k-points) on 16 vCPUs (AMD EPYC), summing to 7.9 min.", "Together these used 15 vCPU-hours.", "Its runs, timed or not, include those on the perfect crystal, but not any shared ones behind its element's energy."]}}